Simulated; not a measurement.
{"formula": "ZrCrCo4", "space_group": "F-43m", "property": "electric field gradients and quadrupole couplings", "method": {"name": "r²SCAN", "program": "dft", "known_error": "In our tests on 74 crystals, none a known magnet or with a U, 83 quadrupole couplings lay typically 10% from the measured ones, but small ones can be far off, and in four salts with nearly degenerate d orbitals Fe's Mössbauer splittings were mostly 1.6 to 3 times too large."}, "notes": ["The gradients are for atoms at rest. Vzz is the tensor's principal value of largest size. A coupling is the size of eQVzz/h, for the isotope's tabulated quadrupole moment Q (Stone, IAEA, INDC(NDS)-0833, 2021).", "The gradients are those of the magnetic state, whose order, uneven filling of the orbitals or slight distortion can give a site a gradient or an asymmetry that the structure's symmetry forbids. Where it makes a site's atoms differ, the largest is given. An NQR line leaves out the hyperfine field of that order, which would split it.", "The remaining notes are on the crystal's structure and ground state.", "r²SCAN puts the magnetic metals Cr, Fe and Co too low in energy beside many of their compounds, so one that has been made can seem unstable, most of all where that element is among its competing phases.", "r²SCAN can give a metal moments that are too large, or that the real one lacks, and can choose the wrong order."], "values": {"sites": {"Zr": {"Vzz_1e21_V_per_m2": 0.0}, "Cr": {"Vzz_1e21_V_per_m2": 0.0}, "Co": {"Vzz_1e21_V_per_m2": -1.64, "asymmetry": 0.0, "Vzz_axis": "along ⟨111⟩", "isotope": "59Co", "quadrupole_coupling_size_MHz": 16.7, "highest_NQR_line_MHz": 3.57}}}, "structure": {"cell": {"a": 6.811}, "sites": [["Zr", "4a", 0, 0, 0], ["Cr", "4c", 0.25, 0.25, 0.25], ["Co", "16e", 0.6248, 0.6248, 0.6248]], "relaxed_in": "r²SCAN", "starting_structure": "a calculated one from the Alexandria database"}, "ground_state": {"method": "r²SCAN", "program": "dft", "energy_above_hull_meV_per_atom": 51, "magnetic_order": "ferromagnetic"}, "notes_on_the_results": {"notes": ["Among the atoms of Co, Vzz lies along 4 different directions.", "By Löwdin's projections, Co's d orbitals hold 7.75 electrons, and dxy + dx²−y² − (dxz + dyz)/2 − dz² is +0.08, with z along the axis of Vzz. These counts move charge from anions to cations, so they compare only between sites with like neighbours, and to about 0.03 electron. A positive imbalance makes Vzz more positive, but uneven p orbitals, which aren't counted, often outweigh it."]}, "run_times": {"this_property": ["r²SCAN single point with electric field gradients (6 atoms, 17×17×17 k-mesh, spin-polarised): 37 s on 16 vCPUs (Intel Xeon).", "r²SCAN single point with electric field gradients (6 atoms, 13×13×13 k-mesh, spin-polarised): 80 s on 4 vCPUs (Intel Xeon).", "r²SCAN single point (6 atoms, 10×10×10 k-mesh, spin-polarised): 27 s on 4 vCPUs (AMD EPYC).", "Together these used 17 vCPU-minutes."]}}